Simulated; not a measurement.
{"formula": "CaLa2VO6", "space_group": "P2_1/c", "property": "band gap", "method": {"name": "HSE06, without phonons or spin–orbit coupling", "program": "dft", "known_error": "In our tests on seven magnetic oxides of Ti or V, HSE06's gap was 0.9 to 2.2 eV wider than the measured one."}, "notes": ["The least direct gap is taken within one spin.", "Excitations within a partly filled d shell can absorb light far below this gap.", "Coordinates of k are in the reciprocal axes of the conventional cell.", "The remaining notes are on the crystal's structure and ground state.", "r²SCAN+U can choose the wrong magnetic order, or give one to a crystal that really has none.", "A U can give moments to a compound with one d electron that really has none, as it does the metal SrVO₃, and VO₂, whose ions really pair."], "caution": "The crystal's structure or ground state is in some doubt; see the notes after the results.", "values": {"band_gap_eV": 2.7, "gap_type": "indirect", "valence_top_at": "zone-boundary point k = (0.5, 0, 0)", "conduction_bottom_at": "Γ", "least_direct_gap_eV": 2.81, "least_direct_gap_at": "Γ", "sizes_of_the_largest_moments_within_atomic_spheres_μB": {"V": 0.79}}, "structure": {"cell": {"a": 5.637, "b": 5.831, "c": 9.848, "beta": 124.14}, "sites": [["Ca", "2a", 0, 0, 0], ["La", "4e", 0.2615, 0.0524, 0.7503], ["V", "2d", 0.5, 0, 0.5], ["O", "4e", 0.165, 0.0407, 0.2699], ["O", "4e", 0.2751, 0.6778, 0.0469], ["O", "4e", 0.3808, 0.2186, 0.062]], "relaxed_in": "r²SCAN+U (U = 1 eV on V)", "starting_structure": "a calculated one from the Alexandria database"}, "ground_state": {"method": "r²SCAN+U", "program": "dft", "energy_above_hull_meV_per_atom": 25, "band_gap_eV": 1.14, "magnetic_order": "ferromagnetic", "kind_of_order_is_decided_in_this_method": false}, "notes_on_the_results": {"notes": ["Both edges belong to the majority spin.", "The remaining notes are on the crystal's structure and ground state.", "The magnetic order is undecided, since the lowest states are too close to rank with confidence.", "The gap depends on the order: in r²SCAN+U and on the same k-points, another state, with opposed spins and no net moment, has a gap that is 0.20 eV wider."]}, "run_times": {"this_property": ["HSE06 single point with band energies (20 atoms, 36 k-points, bands at 6 k-points, spin-polarised): 1.7 min on 16 vCPUs (AMD EPYC)."]}}